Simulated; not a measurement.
{"material": "amorphous SiO₂/largely crystalline HfO₂ with an oxide layer of 50% Dy and 50% Nb", "family": "dipole layers between amorphous silica and largely crystalline hafnia", "design": {"dopant": "Dy", "codopant": "Nb", "share": 50}, "added_cations_1e14_per_cm2": {"Dy": 3.63, "Nb": 3.63}, "method": "Learned potentials made this structure. NEP89 quenched the two films, and PET-MAD relaxed them, and then, with every mass set to 25 u, melted the middle of the stack at 5000 K, held it at 3200 K for 4.5 ps, cooled it to 1400 K in 9 ps and then to 100 K, and relaxed it. r²SCAN in our DFT code at 500 eV (PAW, Γ point, dipole correction) then relaxed it for up to 12 steps, towards 0.12 eV/Å. Atoms tagged 0 stayed where the potentials put them, and those tagged 2 moved as one body. The undoped stacks' and crystalline oxides' values were calculated beforehand in our DFT code, with the same PAW files. A threshold shift is the vacuum step of a blank, which is the same stack with a layer of HfO₂, less this stack's. The learned potential is poor for open 4f shells, so it melted Y in place of Dy, and only the DFT relaxation tells the two apart. There Dy is trivalent, with its 4f electrons held in the core, so their levels are left out of the gap.", "check_against_measurements": "This method missed its check: for six elements, differences between mean shifts were 0.32 V off, where 0.25 was allowed and predicting no change gives 0.44. That supports a large change's direction, and not its size. The other quantities are unchecked. Measured with Dy alone, in other stacks: about −0.25 V from a 1 nm cap, of which an unknown share reached the interface (Van Elshocht et al., Journal of Vacuum Science and Technology B 27, 209, 2009). No measured shift was compared for Nb.", "limits": "There is no silicon channel, gate metal or fixed charge, and the layer was put at the interface by hand. The potentials have no explicit long-range electrostatics. PET-MAD's energies favour large dipoles more than r²SCAN's do, so it probably exaggerates differences between layers. The slab's free faces can set its gap. The melt's height is fixed by an assumed volume for each oxide, which the added thickness mostly repeats.", "note": "This is one small glass. Its step scatters from glass to glass by 0.6 to 1.2 V, depending on the layer, so only the mean of many is a prediction. A state's shares are as our DFT code divides it among the atoms, and another division would give other shares.", "caution": "Some of these results are doubtful; see the notes after them.", "zero_of_the_shifts": "The blank only adds HfO₂ to HfO₂, which should shift nothing, yet its vacuum step lies 0.26 ± 0.05 V from that of the stack with no layer, for an unknown cause. So the zero of these shifts is unsure by about that much, and those from the blank were mostly more negative than the measured ones.", "threshold_shift_of_all_cells_V": {"mean": -0.308, "standard_error": 0.074, "cells": 126, "mean_from_the_stack_with_no_layer": -0.041}, "r2SCAN": {"vacuum_step_hafnia_less_silica_eV": -1.221, "slab_gap_eV": 3.578, "highest_filled_state_shares": {"O": 0.94, "Si": 0.0, "Hf": 0.03, "Dy": 0.02, "Nb": 0.0}, "lowest_empty_state_shares": {"O": 0.32, "Si": 0.01, "Hf": 0.05, "Dy": 0.01, "Nb": 0.62}, "threshold_shift_V": -0.145, "largest_force_left_eV_per_angstrom": 0.108, "dopants": {"Dy": {"effective_coordination_number": 5.13, "oxygen_bond_angstrom": 2.254, "share_of_its_oxygens_on_Si": 0.22, "share_of_its_oxygens_on_Hf": 0.67}, "Nb": {"effective_coordination_number": 4.27, "oxygen_bond_angstrom": 1.9, "share_of_its_oxygens_on_Si": 0.38, "share_of_its_oxygens_on_Hf": 0.31}}, "Si_O_Si_bridges": 43, "oxygens_on_one_Si": 10, "O_O_bonds": 0}, "structure_from_the_learned_potentials": {"cell_angstrom": [10.5, 10.5, 29.0], "elements": "O O O O O Si Si O Si Si Si Si O O O O O O Si O O O Si O Si Si O Si Si O O O O O O Si O O O O Si O O O O Si Si Si O O O Si Si Si O O O O O O O Si O O O Si O O Si Si O O Hf O O O Hf Hf O O O O Hf O O Hf O O Hf O Hf O O O Hf O O O O O Hf Hf O O O O O O O Hf O O O O O O O Hf Hf Hf Hf O O O O O Hf O O Hf Hf O O Hf Hf O O Hf Hf O Hf Hf O O Dy O O O O O Dy Nb O Dy O Nb O O Nb O Nb O O O Dy O O O", "tags": "000111011101001011000011101100111010001100010100101011000010011110001111122112112121112111222211122221122222211211121122211122222212112112111221111111111111111111111111", "positions_angstrom": [[0.65, 7.372, 8.456], [7.923, 1.244, 8.684], [8.606, 9.774, 5.671], [0.215, 0.753, 13.95], [2.959, 10.382, 10.592], [8.154, 6.57, 9.725], [7.054, 9.508, 6.114], [8.662, 6.148, 14.01], [8.04, 2.835, 9.062], [5.427, 3.444, 10.946], [3.577, 5.791, 7.046], [3.3, 9.851, 12.075], [9.646, 9.429, 7.979], [1.666, 3.479, 5.119], [8.924, 7.963, 9.95], [0.365, 2.667, 7.217], [10.03, 4.579, 12.152], [2.525, 6.077, 11.15], [6.63, 6.561, 6.849], [2.725, 1.775, 6.741], [2.504, 6.864, 6.447], [7.392, 6.573, 8.294], [1.383, 1.326, 12.934], [0.9, 1.202, 11.368], [6.523, 3.929, 13.833], [6.426, 0.661, 8.422], [5.82, 0.298, 9.86], [10.154, 4.297, 10.553], [10.016, 9.482, 6.411], [9.395, 3.806, 5.347], [9.318, 2.986, 10.051], [9.328, 5.464, 9.775], [8.743, 9.372, 14.643], [0.58, 0.2, 6.228], [7.117, 0.544, 12.359], [1.262, 1.297, 7.231], [8.175, 3.65, 7.66], [7.003, 2.709, 5.42], [6.637, 3.312, 9.839], [4.059, 4.101, 10.367], [0.353, 3.848, 6.071], [1.536, 0.612, 8.659], [5.041, 6.431, 7.138], [5.044, 2.003, 11.566], [3.737, 4.37, 6.3], [2.927, 6.872, 12.496], [5.783, 1.675, 5.73], [3.136, 2.977, 5.735], [8.119, 3.658, 13.701], [4.432, 2.27, 5.002], [1.793, 2.773, 13.396], [7.929, 3.869, 6.073], [2.68, 4.94, 10.012], [1.428, 0.195, 10.2], [6.676, 9.743, 7.687], [6.801, 7.912, 5.944], [5.627, 1.62, 7.364], [6.175, 0.134, 5.288], [4.575, 6.76, 12.565], [0.434, 5.36, 6.687], [0.163, 8.031, 5.994], [10.216, 8.511, 9.17], [0.528, 9.359, 10.26], [6.002, 4.236, 12.267], [2.646, 8.42, 12.221], [0.928, 6.899, 6.9], [2.892, 5.455, 8.478], [7.207, 5.324, 5.962], [5.773, 0.565, 11.447], [9.415, 4.693, 13.658], [1.222, 4.181, 10.087], [10.322, 1.258, 20.332], [10.417, 2.195, 18.477], [1.585, 0.109, 21.985], [10.33, 8.214, 23.995], [6.822, 4.102, 19.978], [6.75, 7.833, 18.521], [3.332, 1.525, 22.468], [3.069, 8.12, 16.403], [3.38, 3.989, 20.054], [6.834, 0.156, 23.939], [10.413, 6.15, 20.255], [10.33, 6.774, 22.471], [3.385, 9.223, 20.068], [2.001, 6.236, 18.046], [8.532, 5.317, 19.871], [5.081, 7.888, 22.181], [3.414, 1.282, 20.343], [1.524, 10.183, 19.945], [1.669, 0.987, 18.479], [5.082, 9.362, 23.57], [8.593, 5.36, 21.985], [3.332, 0.156, 23.941], [8.579, 7.886, 22.183], [3.293, 2.425, 18.599], [4.984, 3.721, 18.124], [7.952, 1.141, 15.209], [6.828, 8.214, 23.998], [5.081, 2.64, 22.178], [6.833, 5.405, 23.94], [5.082, 4.111, 23.568], [1.73, 5.223, 19.753], [10.329, 6.936, 16.384], [10.335, 5.405, 23.945], [3.332, 5.406, 23.943], [3.333, 8.216, 23.995], [8.593, 0.108, 21.985], [1.584, 5.358, 21.986], [10.334, 0.154, 23.943], [10.105, 8.228, 18.069], [10.142, 9.212, 19.953], [8.582, 2.637, 22.183], [2.971, 4.982, 15.909], [3.137, 1.939, 16.553], [1.445, 3.594, 18.505], [1.581, 7.887, 22.184], [6.805, 6.6, 20.246], [1.869, 6.636, 15.852], [3.33, 6.776, 22.47], [6.829, 6.776, 22.471], [1.582, 9.361, 23.57], [5.03, 9.015, 18.119], [6.815, 1.273, 20.294], [4.991, 1.094, 18.232], [5.087, 0.113, 21.985], [10.334, 2.964, 23.992], [8.582, 9.36, 23.57], [6.83, 2.966, 23.994], [1.585, 2.637, 22.181], [1.584, 4.11, 23.57], [8.456, 10.399, 19.843], [3.334, 2.965, 23.994], [3.342, 6.531, 20.276], [3.356, 7.771, 18.546], [6.831, 1.527, 22.469], [8.637, 1.165, 18.259], [7.596, 4.685, 16.61], [8.585, 4.11, 23.569], [5.065, 10.397, 19.878], [6.737, 9.218, 20.074], [5.08, 5.089, 19.825], [10.333, 1.524, 22.468], [5.083, 5.361, 21.984], [9.173, 3.724, 18.909], [1.68, 3.224, 15.457], [2.642, 0.299, 13.207], [8.292, 9.124, 18.158], [10.434, 4.556, 14.889], [6.242, 5.529, 14.326], [6.826, 8.318, 13.236], [4.065, 10.424, 16.479], [8.434, 6.199, 16.036], [5.091, 6.393, 18.205], [5.132, 4.888, 16.28], [10.483, 2.016, 16.42], [7.176, 10.228, 14.137], [10.428, 9.712, 16.701], [7.094, 7.371, 16.349], [6.42, 6.68, 12.742], [8.591, 6.611, 18.278], [9.727, 0.446, 15.52], [4.901, 9.9, 12.166], [5.636, 10.098, 15.113], [7.128, 6.415, 10.982], [6.97, 2.591, 18.452], [5.65, 3.158, 14.894], [1.543, 8.692, 18.525], [2.168, 6.542, 13.861]]}, "structure_after_r2SCAN": {"cell_angstrom": [10.5, 10.5, 29.0], "elements": "O O O O O Si Si O Si Si Si Si O O O O O O Si O O O Si O Si Si O Si Si O O O O O O Si O O O O Si O O O O Si Si Si O O O Si Si Si O O O O O O O Si O O O Si O O Si Si O O Hf O O O Hf Hf O O O O Hf O O Hf O O Hf O Hf O O O Hf O O O O O Hf Hf O O O O O O O Hf O O O O O O O Hf Hf Hf Hf O O O O O Hf O O Hf Hf O O Hf Hf O O Hf Hf O Hf Hf O O Dy O O O O O Dy Nb O Dy O Nb O O Nb O Nb O O O Dy O O O", "tags": "000111011101001011000011101100111010001100010100101011000010011110001111122112112121112111222211122221122222211211121122211122222212112112111221111111111111111111111111", "positions_angstrom": [[0.65, 7.372, 8.456], [7.923, 1.244, 8.684], [8.606, 9.774, 5.671], [0.283, 0.74, 13.862], [2.998, 10.302, 10.535], [8.198, 6.536, 9.694], [7.054, 9.508, 6.114], [8.66, 6.062, 13.77], [8.036, 2.825, 9.046], [5.412, 3.368, 10.892], [3.577, 5.791, 7.046], [3.357, 9.785, 12.018], [9.646, 9.429, 7.979], [1.666, 3.479, 5.119], [8.939, 7.935, 9.95], [0.365, 2.667, 7.217], [10.138, 4.529, 12.04], [2.59, 6.006, 11.085], [6.63, 6.561, 6.849], [2.725, 1.775, 6.741], [2.504, 6.864, 6.447], [7.392, 6.573, 8.294], [1.457, 1.293, 12.864], [0.963, 1.184, 11.31], [6.577, 3.814, 13.699], [6.426, 0.661, 8.422], [5.8, 0.271, 9.831], [10.198, 4.259, 10.448], [10.016, 9.482, 6.411], [9.395, 3.806, 5.347], [9.323, 2.959, 10.015], [9.382, 5.439, 9.682], [8.874, 9.34, 14.465], [0.58, 0.2, 6.228], [7.183, 0.52, 12.261], [1.262, 1.297, 7.231], [8.175, 3.65, 7.66], [7.003, 2.709, 5.42], [6.623, 3.266, 9.796], [4.05, 3.983, 10.285], [0.353, 3.848, 6.071], [1.536, 0.612, 8.659], [5.041, 6.431, 7.138], [5.048, 1.942, 11.558], [3.737, 4.37, 6.3], [3.021, 6.794, 12.418], [5.783, 1.675, 5.73], [3.136, 2.977, 5.735], [8.163, 3.546, 13.485], [4.432, 2.27, 5.002], [1.915, 2.746, 13.259], [7.929, 3.869, 6.073], [2.702, 4.862, 9.967], [1.467, 0.147, 10.177], [6.676, 9.743, 7.687], [6.801, 7.912, 5.944], [5.627, 1.62, 7.364], [6.175, 0.134, 5.288], [4.658, 6.669, 12.542], [0.434, 5.36, 6.687], [0.163, 8.031, 5.994], [10.219, 8.507, 9.168], [0.549, 9.33, 10.258], [5.99, 4.182, 12.185], [2.734, 8.346, 12.179], [0.928, 6.899, 6.9], [2.892, 5.455, 8.478], [7.207, 5.324, 5.962], [5.803, 0.523, 11.416], [9.431, 4.612, 13.489], [1.252, 4.106, 9.985], [10.454, 1.136, 20.071], [10.56, 2.085, 18.253], [1.72, -0.009, 21.706], [10.464, 8.096, 23.716], [6.954, 3.975, 19.684], [6.862, 7.722, 18.264], [3.467, 1.408, 22.189], [3.179, 8.055, 16.181], [3.503, 3.882, 19.806], [6.969, 0.038, 23.661], [10.539, 6.057, 19.968], [10.465, 6.656, 22.192], [3.526, 9.12, 19.808], [2.132, 6.126, 17.803], [8.649, 5.183, 19.613], [5.216, 7.771, 21.902], [3.558, 1.173, 20.076], [1.655, 10.061, 19.682], [1.817, 0.857, 18.217], [5.217, 9.244, 23.291], [8.728, 5.242, 21.706], [3.467, 0.038, 23.662], [8.714, 7.768, 21.904], [3.424, 2.326, 18.349], [5.105, 3.595, 17.902], [8.011, 1.056, 15.141], [6.963, 8.097, 23.719], [5.216, 2.522, 21.899], [6.968, 5.287, 23.661], [5.217, 3.993, 23.29], [1.862, 5.116, 19.501], [10.415, 6.83, 16.176], [10.47, 5.287, 23.666], [3.467, 5.289, 23.664], [3.468, 8.098, 23.717], [8.728, -0.009, 21.706], [1.719, 5.241, 21.707], [10.469, 0.036, 23.664], [10.218, 8.077, 17.887], [10.256, 9.108, 19.716], [8.717, 2.519, 21.904], [3.053, 4.92, 15.7], [3.23, 1.9, 16.308], [1.568, 3.493, 18.255], [1.716, 7.769, 21.906], [6.925, 6.476, 19.98], [1.95, 6.582, 15.689], [3.465, 6.658, 22.191], [6.964, 6.658, 22.192], [1.717, 9.243, 23.292], [5.161, 8.91, 17.866], [6.955, 1.168, 19.985], [5.097, 0.985, 17.942], [5.222, -0.005, 21.706], [10.469, 2.846, 23.713], [8.717, 9.242, 23.291], [6.965, 2.848, 23.715], [1.72, 2.519, 21.902], [1.719, 3.992, 23.291], [8.57, 10.288, 19.569], [3.469, 2.847, 23.716], [3.474, 6.42, 20.015], [3.494, 7.677, 18.31], [6.966, 1.409, 22.19], [8.798, 1.02, 17.945], [7.68, 4.516, 16.49], [8.72, 3.993, 23.291], [5.205, 10.302, 19.597], [6.862, 9.1, 19.818], [5.213, 4.962, 19.568], [10.468, 1.406, 22.19], [5.218, 5.244, 21.705], [9.307, 3.587, 18.685], [1.737, 3.191, 15.302], [2.7, 0.241, 13.143], [8.414, 8.989, 17.911], [10.368, 4.482, 14.785], [6.336, 5.399, 14.254], [6.911, 8.255, 13.145], [4.101, 10.346, 16.236], [8.539, 6.014, 15.866], [5.208, 6.276, 17.947], [5.165, 4.773, 16.092], [10.608, 1.952, 16.228], [7.275, 10.174, 14.018], [10.575, 9.596, 16.541], [7.234, 7.237, 16.121], [6.529, 6.601, 12.706], [8.705, 6.474, 18.032], [9.803, 0.354, 15.438], [4.957, 9.835, 12.116], [5.733, 9.989, 14.973], [7.191, 6.308, 10.947], [7.125, 2.5, 18.105], [5.735, 3.013, 14.759], [1.661, 8.537, 18.322], [2.177, 6.431, 13.717]]}, "notes_on_the_results": {"known_limit": "Where our DFT code holds a lanthanide's 4f shell in the core, it uses pslibrary's PAW files with an added f projector. That projector was set by agreement with VASP, so a repeat in VASP isn't wholly independent. "}, "run_times": ["melt and quench of 2 cells with the learned potential PET-MAD, 64 runs (168 atoms): 1,987 to 5,715 s each on 4 vCPUs (AMD EPYC, Intel Xeon).", "r²SCAN relaxation in our DFT code, 127 runs (168 atoms): 121 to 622 s each on 16 vCPUs (AMD EPYC, Intel Xeon).", "HSE06 single point in our DFT code, 4 runs (168 atoms): 424 to 1,151 s each on 16 vCPUs (AMD EPYC, Intel Xeon)."]}